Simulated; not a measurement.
{"formula": "SrPdCuAl", "space_group": "R3m", "property": "surface energy and work function", "of": {"face": "(0 0 0 1)", "terminations": ["Cu, with Al at 0.44 Å beneath it as cut", "Sr, with Pd at 2.27 Å beneath it as cut"]}, "method": {"name": "r²SCAN on a slab", "program": "dft", "known_error": "In our r²SCAN tests, work functions were 0.2 eV too low on average and up to 0.7 (37 faces of 16 crystals), and five elements' mean surface energies within 21% of measurement; compounds' are untested."}, "notes": ["The surface stress is rough: in our test on one face of a metal, it went from 0.8 to 1.9 N/m with the mesh and the thickness.", "The cut breaks 18.4 Sr–Al (3.72 Å), 18.4 Sr–Cu (3.41 Å) and 6.1 Sr–Pd (3.09 Å) bonds per nm², for the two new faces together.", "The slab's two sides differ, so its energy and stress are their means, and any pair of numbers is in the order of the terminations.", "The slab is bare and stoichiometric. A learned potential (PET-OMat) chose its cut and starting positions, from which r²SCAN relaxed it, with its middle held. A reconstruction may have been missed, and no other thickness was tried."], "values": {"mean_surface_energy_J_per_m2": 0.85, "work_function_eV": [4.54, 3.04], "mean_tensile_surface_stress_averaged_over_directions_N_per_m": 0.4, "outer_atoms_move_out_from_slab_middle_A": [{"Cu": -0.09}, {"Sr": -0.17}]}, "structure": {"cell": {"a": 4.34, "c": 16.083}, "sites": [["Sr", "3a", 0, 0, 0], ["Pd", "3a", 0, 0, 0.1923], ["Cu", "3a", 0, 0, 0.8103], ["Al", "3a", 0, 0, 0.5045]], "relaxed_in": "r²SCAN", "starting_structure": "a calculated one from the Alexandria database", "slab": {"atoms": 12, "thickness_A": 16.1, "surface_cell": {"a": 4.34, "b": 4.34, "gamma": 120.0}}}, "ground_state": {"method": "r²SCAN", "program": "dft", "energy_above_hull_meV_per_atom": 9, "magnetic_order": "none"}, "run_times": {"this_property": ["The learned potential PET-OMat, first guess at the structure, which DFT may not use (4 atoms): 9 s on 4 vCPUs (AMD EPYC).", "The learned potential PET-OMat, screening and relaxations of candidate slabs, 3 runs (at most 112 atoms): from 24 s (1 face) to 2.7 min (14 faces) on 16 vCPUs, summing to 3.6 min.", "r²SCAN relaxation in a fixed cell, 5 runs (cell with vacuum, 4 steps): from 11 s (12 atoms, 81 k-points) to 61 s (48 atoms, 25 k-points) on 16 vCPUs, summing to 3.4 min.", "r²SCAN single point, 4 runs: from 21 s (4 atoms, 13×13×13 k-mesh) to 2.0 min (4 atoms, 3,042 k-points) on 4 vCPUs (Intel Xeon), summing to 5.0 min.", "r²SCAN single point, 6 runs: from 39 s (24 atoms, 104 k-points, cell with vacuum) to 3.3 min (48 atoms, 56 k-points, cell with vacuum) on 16 vCPUs, summing to 7.8 min.", "Together these used 4.3 vCPU-hours.", "These runs were for 5 cuts of its faces together."]}}